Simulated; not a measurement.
{"formula": "Co2Si(P2O7)2", "space_group": "C2/c", "property": "a calculation that gave no result", "of": {"calculation": "magnetocrystalline anisotropy", "settings": {"functional": "r2SCAN", "self-consistent": false}}, "method": {"name": "magnetocrystalline anisotropy, for the crystal as relaxed in r²SCAN+U (U = 2.3 eV on Co)", "program": "dft"}, "notes": ["The remaining notes are on the crystal's structure and ground state.", "In our tests on oxides, the gap in r²SCAN with a U missed measured ones by 0.5 eV on average, and was about as often too wide as too narrow.", "r²SCAN+U can choose the wrong magnetic order, or give one to a crystal that really has none."], "structure": {"cell": {"a": 16.95, "b": 4.956, "c": 12.269, "beta": 103.25}, "sites": [["Co", "8f", 0.2466, 0.1489, 0.1305], ["Si", "4e", 0, 0.8418, 0.25], ["P", "8f", 0.1249, 0.3658, 0.6339], ["P", "8f", 0.1359, 0.1682, 0.414], ["O", "8f", 0.0445, 0.3488, 0.6762], ["O", "8f", 0.0644, 0.0321, 0.33], ["O", "8f", 0.094, 0.2194, 0.516], ["O", "8f", 0.1426, 0.3449, 0.1179], ["O", "8f", 0.1538, 0.4311, 0.3663], ["O", "8f", 0.1924, 0.1962, 0.7039], ["O", "8f", 0.2048, 0.0269, 0.953]], "relaxed_in": "r²SCAN+U (U = 2.3 eV on Co)", "starting_structure": "a measured one from the Crystallography Open Database"}, "ground_state": {"method": "r²SCAN+U", "program": "dft", "energy_above_hull_meV_per_atom": 0, "magnetic_order": "antiferromagnetic"}, "notes_on_the_results": {"notes": ["The anisotropy is not settled, since the spins' response to spin–orbit coupling comes out unstable. An unstable response may be the method's fault, or the calculated collinear order may be no minimum."]}, "run_times": {"this_calculation": ["r²SCAN single point with force-theorem magnetic anisotropy, stopped by an error, 3 runs (42 atoms, 25 k-points, spin-polarised): 74 s to 3.6 min each on 16 vCPUs (AMD EPYC), summing to 6.9 min."]}}